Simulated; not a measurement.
{"formula": "C38H38O2", "space_group": "P-1", "property": "band gap", "method": {"name": "HSE06, without phonons or spin–orbit coupling, but for the values that name the coupling", "program": "dft", "known_error": ""}, "notes": ["Coordinates of k are in the reciprocal axes of the conventional cell."], "structure": {"cell": {"a": 5.397, "b": 8.008, "c": 15.642, "alpha": 92.94, "beta": 95.06, "gamma": 91.81}, "sites": [["C", "2i", 0.0099, 0.1411, 0.0605], ["C", "2i", 0.0078, 0.2845, 0.1222], ["C", "2i", 0.0303, 0.6191, 0.2221], ["C", "2i", 0.0356, 0.758, 0.2792], ["C", "2i", 0.0939, 0.2586, 0.4504], ["C", "2i", 0.1169, 0.7586, 0.6214], ["C", "2i", 0.164, 0.993, 0.9346], ["C", "2i", 0.1755, 0.1352, 0.9952], ["C", "2i", 0.208, 0.3513, 0.1709], ["C", "2i", 0.2083, 0.4966, 0.2306], ["C", "2i", 0.225, 0.778, 0.3455], ["C", "2i", 0.2527, 0.5959, 0.6228], ["C", "2i", 0.2945, 0.9051, 0.6086], ["C", "2i", 0.3274, 0.9928, 0.8681], ["C", "2i", 0.3512, 0.2675, 0.985], ["C", "2i", 0.3982, 0.5185, 0.299], ["C", "2i", 0.4071, 0.6595, 0.3556], ["C", "2i", 0.4995, 0.1198, 0.8625], ["C", "2i", 0.5116, 0.2588, 0.9221], ["H", "2i", 0.0201, 0.2854, 0.5124], ["H", "2i", 0.1043, 0.1491, 0.7298], ["H", "2i", 0.0375, 0.778, 0.6832], ["H", "2i", 0.1123, 0.3929, 0.8314], ["H", "2i", 0.1735, 0.6644, 0.869], ["H", "2i", 0.1243, 0.4894, 0.6286], ["H", "2i", 0.1947, 0.1429, 0.4549], ["H", "2i", 0.2265, 0.3595, 0.4395], ["H", "2i", 0.1978, 0.0227, 0.6069], ["H", "2i", 0.2343, 0.8876, 0.3895], ["H", "2i", 0.3121, 0.8898, 0.82], ["H", "2i", 0.3843, 0.291, 0.1676], ["H", "2i", 0.3426, 0.5769, 0.5628], ["H", "2i", 0.3572, 0.3772, 0.0285], ["H", "2i", 0.377, 0.886, 0.5475], ["H", "2i", 0.3527, 0.6404, 0.0831], ["H", "2i", 0.3756, 0.8845, 0.1881], ["H", "2i", 0.4456, 0.9181, 0.66], ["H", "2i", 0.4447, 0.3219, 0.5931], ["O", "2i", 0.438, 0.606, 0.6941]], "relaxed_in": "r²SCAN+rVV10", "starting_structure": "a measured one from the Crystallography Open Database"}, "values": {"band_gap_eV": 1.94, "gap_type": "indirect", "valence_top_at": "zone-boundary point k = (−0.5, 0.5, 0.5)", "conduction_bottom_at": "zone-boundary point k = (0.5, 0, 0)", "least_direct_gap_eV": 1.98, "least_direct_gap_at": "zone-boundary point k = (−0.5, 0.5, 0.5)", "band_gap_with_spin_orbit_eV": 1.94}, "ground_state": {"method": "r²SCAN+rVV10", "program": "dft", "energy_above_hull_meV_per_atom": 149, "band_gap_eV": 1.45, "magnetic_order": "none"}, "notes_on_the_results": {"notes": ["Spin–orbit coupling doesn't change the gap in r²SCAN on this structure, and so is taken not to change HSE06's.", "The remaining notes are on the crystal's structure and ground state.", "Its volume ends 8% smaller than in the measured structure from which it began. The calculation leaves out thermal and zero-point expansion."]}, "run_times": {"this_property": ["HSE06 single point with band energies (78 atoms, 18 k-points, bands at 6 k-points): 55 s on 32 vCPUs (Intel Xeon).", "r²SCAN single point, 2 runs (78 atoms): 13 s (18 k-points) and 46 s (70 k-points) on 16 vCPUs (Intel Xeon).", "r²SCAN single point with band energies, 3 runs (78 atoms, 18 k-points): from 7 s (bands at 15 k-points) to 39 s (bands at 64 k-points) on 16 vCPUs, summing to 83 s.", "r²SCAN+SOC single point with band energies (78 atoms, 18 k-points, with a search for the band edges over many further k-points): 71 s on 16 vCPUs (Intel Xeon).", "Together these used 86 vCPU-minutes.", "Of these, the runs added for a study of the band edges with spin–orbit coupling (methods run: r²SCAN, r²SCAN+SOC) used 57 vCPU-minutes.", "A calculation may also rest on runs that weren't added for it."]}}